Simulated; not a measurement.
{"formula": "C16H20CuN4O6", "space_group": "P-1", "property": "electronic permittivity and Born charges", "method": {"name": "HSE06 perturbation theory, with the ions held, on the structure from r²SCAN+rVV10, in its magnetic order", "program": "dft", "known_error": "In our tests of HSE06 on 15 magnetic insulators, beside four in which it gave no value or didn't finish, the electronic permittivity was typically 6% from the measured one, and no crystal's mean error was much over 10%, except in two compounds of Eu, whose values were 20 and 51% too high, but no tested crystal was molecular or hydrogen-bonded or was made of layers or chains."}, "notes": ["The indices and the reflectance, at normal incidence, hold well below the gap and above the vibrations, and the polarisability is by Clausius and Mossotti's relation. A single permittivity is a mean over directions, and the single index and the reflectance follow from the mean electronic permittivity. The principal indices are listed lowest first, and the birefringence is their spread.", "Tensors have x along a and y in the plane of a and b, and a Born tensor is that of the atom at its site's listed position, with a row for each direction of the field. An element's sites are numbered in the structure's order.", "The remaining notes are on the crystal's structure and ground state.", "r²SCAN binds monovalent Cu in oxides too weakly against divalent Cu and the metal, by about 0.1 eV for each Cu atom in our test against measurement. So it makes Cu₂O unstable against CuO and Cu, though the real one is stable.", "Without a U, the gap in r²SCAN+rVV10 of a compound with moments on an open d shell can be several times too narrow.", "r²SCAN+rVV10 can choose the wrong magnetic order, or give one to a crystal that really has none."], "caution": "Some of these results are doubtful; see the notes after them.", "structure": {"cell": {"a": 4.156, "b": 9.444, "c": 11.215, "alpha": 75.07, "beta": 85.74, "gamma": 79.32}, "sites": [["N", "2i", 0.2695, 0.9249, 0.87], ["N", "2i", 0.4025, 0.087, 0.2915], ["H", "2i", 0.0898, 0.4841, 0.1289], ["H", "2i", 0.1431, 0.2522, 0.4478], ["H", "2i", 0.1964, 0.8251, 0.3697], ["H", "2i", 0.1379, 0.71, 0.899], ["H", "2i", 0.2014, 0.4896, 0.753], ["H", "2i", 0.2431, 0.5739, 0.3382], ["H", "2i", 0.2596, 0.5168, 0.4816], ["H", "2i", 0.3234, 0.4338, 0.9102], ["H", "2i", 0.4547, 0.3062, 0.304], ["H", "2i", 0.4814, 0.8947, 0.2163], ["Cu", "1a", 0, 0, 0], ["C", "2i", 0.0356, 0.2914, 0.8598], ["C", "2i", 0.0821, 0.1415, 0.4697], ["C", "2i", 0.114, 0.902, 0.4267], ["C", "2i", 0.1278, 0.4418, 0.8481], ["C", "2i", 0.1968, 0.0435, 0.3961], ["C", "2i", 0.2816, 0.7887, 0.8454], ["C", "2i", 0.4635, 0.9972, 0.787], ["C", "2i", 0.4829, 0.7796, 0.7453], ["O", "2i", 0.1598, 0.1876, 0.9499], ["O", "2i", 0.1571, 0.7237, 0.2146], ["O", "2i", 0.294, 0.4836, 0.4064]], "relaxed_in": "r²SCAN+rVV10", "starting_structure": "a measured one from the Crystallography Open Database"}, "values": {"electronic_permittivity": 2.77, "refractive_index": 1.66, "principal_refractive_indices": [1.511, 1.644, 1.825], "birefringence": 0.314, "reflectance_below_the_gap": 0.062, "electronic_polarisability_Å3_per_formula_unit": 37.0, "electronic_permittivity_tensor": [[2.61, 0.11, -0.46], [0.11, 2.68, 0.01], [-0.46, 0.01, 3.03]], "born_charges_e": [{"site": "N1", "mean": -0.79, "tensor": [[-0.85, -0.03, 0.58], [0.09, -0.35, -0.18], [0.7, 0.03, -1.16]]}, {"site": "N2", "mean": -0.7, "tensor": [[-0.76, 0.15, 0.81], [0.07, -0.16, -0.14], [0.83, -0.19, -1.19]]}, {"site": "H1", "mean": 0.05, "tensor": [[-0.01, 0.05, 0.04], [0.08, 0.04, -0.08], [0.04, -0.04, 0.12]]}, {"site": "H2", "mean": 0.19, "tensor": [[0.17, 0.01, 0.02], [0.02, 0.28, -0.03], [0.01, 0, 0.14]]}, {"site": "H3", "mean": 0.19, "tensor": [[0.16, 0.05, 0.09], [0.04, 0.18, 0.05], [0.08, 0.05, 0.22]]}, {"site": "H4", "mean": 0.18, "tensor": [[0.16, -0.01, 0.02], [-0.07, 0.16, 0.06], [0.02, 0.02, 0.23]]}, {"site": "H5", "mean": 0.08, "tensor": [[0.14, -0.02, 0.03], [-0.08, 0.09, 0.03], [0.01, -0.01, 0.01]]}, {"site": "H6", "mean": 0.67, "tensor": [[0.34, -0.13, 0.17], [-0.08, 0.62, -0.53], [0.12, -0.49, 1.05]]}, {"site": "H7", "mean": 0.41, "tensor": [[0.52, 0.03, 0.06], [0.03, 0.28, -0.02], [0.05, -0.01, 0.44]]}, {"site": "H8", "mean": 0.03, "tensor": [[-0.03, 0, -0.15], [-0.1, 0.08, -0.04], [-0.11, -0.04, 0.04]]}, {"site": "H9", "mean": 0.25, "tensor": [[0.2, -0.02, 0.05], [-0.04, 0.35, 0.02], [0.03, 0.04, 0.19]]}, {"site": "H10", "mean": 0.26, "tensor": [[0.29, 0.03, 0.01], [0.07, 0.31, 0.05], [0.07, 0.12, 0.18]]}, {"site": "Cu", "mean": 1.88, "tensor": [[1.47, -0.37, -0.79], [0.11, 1.95, 0.2], [-0.75, 0.29, 2.24]]}, {"site": "C1", "mean": 1.76, "tensor": [[1.22, 0.42, 0.74], [0.14, 1.75, -0.79], [1.39, -0.51, 2.32]]}, {"site": "C2", "mean": -0.17, "tensor": [[-0.19, 0.12, 0.04], [0.04, -0.07, -0.01], [0.06, -0.16, -0.27]]}, {"site": "C3", "mean": -0.16, "tensor": [[-0.26, -0.13, 0.02], [-0.02, -0.08, 0.03], [0.03, 0.17, -0.14]]}, {"site": "C4", "mean": -0.21, "tensor": [[-0.02, -0.25, 0.07], [-0.09, -0.52, 0.14], [0, 0.11, -0.09]]}, {"site": "C5", "mean": 0.59, "tensor": [[0.71, 0.03, -0.69], [0.01, 0.02, -0.04], [-0.72, -0.05, 1.05]]}, {"site": "C6", "mean": -0.11, "tensor": [[-0.13, 0.02, 0.07], [0.19, 0.15, -0.06], [0.12, 0.04, -0.34]]}, {"site": "C7", "mean": 0.48, "tensor": [[0.54, -0.33, -0.67], [-0.25, -0.11, 0.21], [-0.67, 0.37, 1.01]]}, {"site": "C8", "mean": 0.02, "tensor": [[0.13, 0.43, -0.12], [0.1, -0.15, 0], [-0.32, -0.55, 0.08]]}, {"site": "O1", "mean": -1.42, "tensor": [[-0.84, 0.1, -0.12], [0.01, -1.54, 0.73], [-0.32, 0.85, -1.88]]}, {"site": "O2", "mean": -1.45, "tensor": [[-1.26, -0.31, -0.54], [-0.17, -1.24, 0.21], [-0.98, -0.17, -1.84]]}, {"site": "O3", "mean": -1.11, "tensor": [[-0.97, -0.01, -0.12], [-0.03, -1.07, 0.27], [-0.07, 0.26, -1.29]]}]}, "ground_state": {"method": "r²SCAN+rVV10", "program": "dft", "energy_above_hull_meV_per_atom": 182, "magnetic_order": "ferromagnetic", "kind_of_order_is_decided_in_this_method": false}, "notes_on_the_results": {"notes": ["The structure's stability wasn't tested in HSE06. In r²SCAN+rVV10 a vibration at Γ is imaginary, at 470i cm⁻¹.", "The remaining notes are on the crystal's structure and ground state.", "Its volume ends 7% smaller and its cell's a ends 12% shorter than in the measured structure from which it began. The calculation leaves out thermal and zero-point expansion.", "The magnetic order is undecided, since the lowest states are too close to rank with confidence."]}, "run_times": {"this_property": ["HSE06 single point (47 atoms, 12 k-points, spin-polarised): 38 s on 16 vCPUs (Intel Xeon).", "HSE06 DFPT permittivity and Born charges with their ground state (47 atoms, 12 k-points, further k-points of its own for the field's response, spin-polarised): 8.3 min on 32 vCPUs (Intel Xeon).", "Together these used 4.6 vCPU-hours."]}}